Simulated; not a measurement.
{"formula": "Mg2MoIr5B2", "space_group": "P4/mbm", "property": "relaxed structure and formation energy", "method": {"name": "r²SCAN", "program": "our DFT code", "known_error": "On alloys and other crystals with few anions or none in our tests, it missed measured formation enthalpies by 0.05 eV per atom and volumes by 1.5% on average. Its competing phases and elements may have used any of our builds. Put on one zero, their energies agreed within 0.13 meV per atom in nine of ten, but about one magnetic run in fifty ended in another state."}, "notes": ["A learned potential took the relaxation's first steps, and DFT finished it. No distortion of lower symmetry was looked for, except any that an order of spins or orbitals brings, so the crystal may be unstable against one.", "The values with spin–orbit coupling rest on a further run, with no atom moved. All the others leave it out. In our tests on six compounds, our DFT code and VASP differed by 0.01 eV per atom on average in the coupling's effect on the formation energy.", "The hull is built from a list of measured and predicted phases of these elements, in the same method. Most of those were relaxed by a learned potential and then loosely by DFT, which in a few left the potential's cell as it was.", "In our tests the cohesive energies of 22 transition metals missed by 0.4 eV per atom on average, and a compound carries its elements' errors in proportion.", "The states at the Fermi level are averaged over about 0.1 eV.", "A label such as Ir1 counts that element's sites, in the structure's order.", "Our list of phases has no other structure of this formula, so none was compared."], "structure": {"cell": {"a": 9.6, "c": 2.901}, "sites": [["Mg", "4g", 0.1778, 0.6778, 0], ["Mo", "2a", 0, 0, 0], ["Ir", "2c", 0, 0.5, 0.5], ["Ir", "8j", 0.0714, 0.2208, 0.5], ["B", "4g", 0.3786, 0.8786, 0]], "relaxed_in": "r²SCAN", "before_relaxation": {"source": "a calculated one from the Alexandria database", "space_group": "P4/mbm", "cell": {"a": 9.706, "c": 2.906}, "sites": [["Mg", "4g", 0.1779, 0.6779, 0], ["Mo", "2a", 0, 0, 0], ["Ir", "2c", 0, 0.5, 0.5], ["Ir", "8j", 0.0714, 0.2213, 0.5], ["B", "4g", 0.3786, 0.8786, 0]]}}, "values": {"formation_energy_eV_per_atom": -0.45, "energy_above_hull_meV_per_atom": 39, "cohesive_energy_eV_per_atom": 6.15, "band_gap_eV": 0.0, "states_at_fermi_level_per_eV_per_atom": 0.22, "unenhanced_sommerfeld_coefficient_mJ_per_K2_per_mol_of_atoms": 0.51, "density_g_per_cm3": 14.0, "volume_Å3_per_atom": 13.37, "magnetic_order": "none", "formation_energy_with_spin_orbit_eV_per_atom": -0.432, "band_gap_with_spin_orbit_eV": 0.0, "states_at_fermi_level_with_spin_orbit_per_eV_per_atom": 0.23, "dimensions_of_bonding": 3, "is_polar": false, "nearest_neighbours_Å": {"Ir–B": 2.15, "Mo–Ir": 2.66, "Mg–B": 2.73}, "neighbours": {"Mg": "3 B (1 at 2.73 and 2 at 2.92 Å), 10 Ir (2 at 2.82, 4 at 2.84 and 4 at 2.96 Å) and 2 Mg at 2.90 Å", "Mo": "8 Ir at 2.66 Å and 2 Mo at 2.90 Å", "Ir1": "4 B at 2.20 Å, 6 Ir (4 at 2.77 and 2 at 2.90 Å) and 4 Mg at 2.82 Å", "Ir2": "2 B at 2.15 Å (85° apart), 2 Mo at 2.66 Å, 4 Ir (1 at 2.77, 1 at 2.82 and 2 at 2.90 Å) and 4 Mg (2 at 2.84 and 2 at 2.96 Å)", "B": "6 Ir (4 at 2.15 and 2 at 2.20 Å) and 3 Mg (1 at 2.73 and 2 at 2.92 Å)"}, "shortest_distances_of_other_pairs_Å": {"Mg–Mo": 3.53}, "lowest_mixture_of_other_formulas": [{"formula": "Mg6Ir11B6", "space_group": "Pmmm", "share_of_atoms": 0.493, "formation_energy_eV_per_atom": -0.522, "structure_is_by_analogy": true}, {"formula": "MoIr3", "space_group": "P6_3/mmc", "share_of_atoms": 0.257, "formation_energy_eV_per_atom": -0.36, "structure_is_from": "the Materials Project"}, {"formula": "Mg2Ir2B", "space_group": "Immm", "share_of_atoms": 0.179, "formation_energy_eV_per_atom": -0.568, "structure_is_by_analogy": true}, {"formula": "MoB", "space_group": "I4_1/amd", "share_of_atoms": 0.071, "formation_energy_eV_per_atom": -0.525, "structure_is_from": "the Materials Project"}], "energy_above_that_mixture_meV_per_atom": 39}, "notes_on_the_results": {"notes": ["The formation energy is relative to hcp Mg, bcc Mo, fcc Ir and α-rhombohedral B.", "No lower state came from starting with parallel or opposed spins.", "Its electrons could fill whole bands, but these overlap the next by at least 1.61 eV."]}, "run_times": {"relaxation_and_ground_state": ["The learned potential PET-MAD, first guess at the structure, which DFT may not use (20 atoms): 13 s on 4 vCPUs (AMD EPYC).", "Our DFT code, r²SCAN single point, 7 runs (20 atoms): from 17 s (144 k-points, light settings) to 38 s (126 k-points, spin-polarised, light settings) on 4 vCPUs (Intel Xeon), summing to 2.9 min.", "Our DFT code, r²SCAN single point, 5 runs: from 6 s (20 atoms, 324 k-points) to 19 s (40 atoms, 64 k-points, spin-polarised, light settings) on 16 vCPUs (AMD EPYC), summing to 63 s.", "Our DFT code, r²SCAN relaxation (20 atoms, 144 k-points, 5 steps): 7 s on 16 vCPUs (AMD EPYC).", "Our DFT code, r²SCAN single point with band energies (20 atoms, 162 k-points, bands at 114 k-points): 9 s on 16 vCPUs (AMD EPYC).", "Our DFT code, r²SCAN single point with density of states (20 atoms, 90 k-points, 720-point k-mesh for the density of states): 19 s on 16 vCPUs (Intel Xeon).", "Our DFT code, r²SCAN+SOC single point with density of states (20 atoms, 90 k-points, 720-point k-mesh for the density of states): 48 s on 16 vCPUs (Intel Xeon).", "Together these used 51 vCPU-minutes."]}}